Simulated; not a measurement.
{"formula": "Ca3Mg7Ag2", "space_group": "R-3m", "property": "electric field gradients and quadrupole couplings", "method": {"name": "r²SCAN", "program": "dft", "known_error": "In our tests on 74 crystals, 83 quadrupole couplings of various elements lay typically 10% from the measured ones, and within 25% four times in five, though small ones can be far off."}, "notes": ["The gradients are for atoms at rest. Vzz is the tensor's principal value of largest size. A coupling is the size of eQVzz/h, for the isotope's tabulated quadrupole moment Q (Stone, IAEA, INDC(NDS)-0833, 2021). A site's number counts its element's sites in the structure's order."], "caution": "Some of these results are doubtful; see the notes after them.", "structure": {"cell": {"a": 6.103, "c": 28.634}, "sites": [["Ca", "3a", 0, 0, 0], ["Ca", "6c", 0, 0, 0.1441], ["Mg", "3b", 0, 0, 0.5], ["Mg", "18h", 0.166, 0.834, 0.2563], ["Ag", "6c", 0, 0, 0.3334]], "relaxed_in": "r²SCAN", "starting_structure": "a calculated one from the Alexandria database"}, "values": {"sites": {"Ca1": {"Vzz_1e21_V_per_m2": 0.59, "asymmetry": 0.0, "isotope": "43Ca", "quadrupole_coupling_size_MHz": 0.58, "highest_NQR_line_MHz": 0.124}, "Ca2": {"Vzz_1e21_V_per_m2": -0.02}, "Mg1": {"Vzz_1e21_V_per_m2": 0.0}, "Mg2": {"Vzz_1e21_V_per_m2": 0.77, "asymmetry": 0.42, "Vzz_axis": "at right angles to c", "isotope": "25Mg", "quadrupole_coupling_size_MHz": 3.7, "highest_NQR_line_MHz": 1.08}, "Ag": {"Vzz_1e21_V_per_m2": -3.58, "asymmetry": 0.0}}}, "ground_state": {"method": "r²SCAN", "program": "dft", "energy_above_hull_meV_per_atom": 34, "magnetic_order": "none"}, "notes_on_the_results": {"notes": ["At Mg1, Vzz is under 0.005 in size, and is counted as zero.", "At Ca1, Ca2 and Ag, a coarser mesh of k-points may change the gradient by up to a quarter, or by 0.04 × 10²¹ V/m² where it is small.", "At Ca2 the asymmetry comes out as 0.00, and 43Ca's coupling and highest NQR line as 0.022 and 0.005 MHz. Only Vzz is given as a value, and it shows only that the gradient is near zero, since in a metal so small a one may be mostly the k-mesh's noise."]}, "run_times": {"this_property": ["r²SCAN single point with electric field gradients (12 atoms, 784 k-points): 12 s on 16 vCPUs (AMD EPYC).", "r²SCAN single point with electric field gradients (12 atoms, 320 k-points): 17 s on 4 vCPUs (AMD EPYC).", "Together these used 4.3 vCPU-minutes."]}}